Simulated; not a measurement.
{"formula": "TlPSe2S", "space_group": "Immm", "property": "effective masses", "method": {"name": "r²SCAN+rVV10 without spin–orbit coupling or phonons, as the bare bands' conductivity masses, averaged over each edge's carriers at 300 K", "program": "The DFT code and BoltzTraP2 26.3.1", "known_error": "In our tests against HSE06 with spin–orbit coupling, r²SCAN's mean masses were 8% off for the electrons of 12 semiconductors and 13% off for the holes of nine, which were mostly too light."}, "notes": ["A carrier's mass is the harmonic mean over directions.", "The distance to the next band is the least at one k-point, among the states within 0.1 eV of the edge.", "Coordinates of k are in the reciprocal axes of the conventional cell.", "The remaining notes are on the crystal's structure and ground state.", "The gap in r²SCAN+rVV10 is typically 20 to 30% too narrow, by our tests."], "structure": {"cell": {"a": 7.133, "b": 8.004, "c": 9.205}, "sites": [["Tl", "4g", 0, 0.2636, 0], ["P", "4i", 0, 0, 0.3395], ["Se", "8m", 0.2532, 0, 0.2162], ["S", "4h", 0, 0.1943, 0.5]], "relaxed_in": "r²SCAN+rVV10", "starting_structure": "a calculated one, made by putting other elements into a structure from the Materials Project or the Crystallography Open Database and relaxing it with the learned potential PET-OMat"}, "values": {"electron_mass_mₑ": 0.8, "electron_masses_by_direction_mₑ": {"along a": 0.47, "along c": 0.88, "along b": 2.1}, "electron_density_of_states_mass_mₑ": 2.4, "effective_density_of_conduction_states_at_300_K_per_cm3": 9.6e+19, "conduction_bottom_at": "near k = (0, 0, 0.29)", "distance_to_the_next_conduction_band_eV": 0.33, "hole_mass_mₑ": 1.0, "hole_masses_by_direction_mₑ": {"along a": 0.41, "along c": 2.6, "along b": 18}, "hole_density_of_states_mass_mₑ": 3.3, "effective_density_of_valence_states_at_300_K_per_cm3": 1.5e+20, "valence_top_at": "near k = (0, 0, 0.29)", "distance_to_the_next_valence_band_eV": 0.11}, "ground_state": {"method": "r²SCAN+rVV10", "program": "dft", "energy_above_hull_meV_per_atom": 7, "magnetic_order": "none"}, "run_times": {"this_property": ["r²SCAN+rVV10 single point with band energies, 3 runs (10 atoms, 45 k-points): from 15 s (bands at 2 k-points) to 32 s (bands at 46 k-points) on 4 vCPUs (Intel Xeon), summing to 65 s.", "r²SCAN+rVV10 single point with band energies, 4 runs (10 atoms, 45 k-points): from 10 s to 23 s (both of those: bands at 320 k-points) on 16 vCPUs, summing to 72 s.", "BoltzTraP2, band interpolation and Boltzmann transport (10 atoms, 5 bands, 543 irreducible k-points): 17 s on 4 vCPUs (Intel Xeon).", "Together these used 25 vCPU-minutes."]}}